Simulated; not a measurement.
{"material": "amorphous MgAl₂O₄", "defect": "interstitial B", "method": "These results are calculated by density functional theory, in the hybrid HSE06 unless a key names another functional. The film is modelled by 6 periodic cells, with no surface, which were chosen from 8 for a low energy and a wide gap. First the learned potential PET-MAD-S 1.6 quenched them from the melt at about 60 K/ps, with springs to keep hot anions from pairing. r²SCAN then aged each by keeping whichever of over 100 local disturbances lowered it, and r²SCAN+rVV10 relaxed it to zero stress. Plain r²SCAN then relaxed its atoms once more. Each site is a random hollow of a cell. The film only relaxes about the defect, and isn't melted or annealed with it, so an impurity that was there during growth may be bonded otherwise. The search can move the defect by a bond or more, and to another place at each charge. Our plane-wave PAW DFT code relaxed each charge at fixed volume and spin, first in r²SCAN (500 eV) from distorted starts and from the neighbouring charges' structures, and then in HSE06 (450 eV) from the best of those, at the k-point (¼, ¼, ¼), with Γ too for the band edges. Spin–orbit coupling and zero-point motion are left out. Charged cells have Kumagai and Oba's correction, and vertical levels that of Gake et al., both in our own code, with the film's dielectric constants from perturbation theory in r²SCAN, at Γ in one to three of its cells.", "known_error": "In our tests, mostly on vacancies, H and main-group guests in oxides and nitrides, a site's thermodynamic level in HSE06 moved by 0.05 eV in VASP at the same structures (root mean square), by 0.2 in a cell four times as large, and by 0.2 with 60% more starts, which moved a mean of six sites by 0.1. Most hardly moved, and a few by 1 eV or more. Those starts moved HSE06's vertical levels by 0.4 eV, and formation energies in both HSE06 and r²SCAN by 0.2, apart from two sites in Si₃N₄. Where we compared them, HSE06's gaps of such cells lay from about 1.5 eV under measured ones (SiO₂ and AlN) to about 1 over (Nb₂O₅), so whether a level near an edge is in a real film's gap isn't settled.", "check_against_measurements": "In HSE06, eleven vertical levels in amorphous oxides were 0.9 eV from measured absorption, photoemission and detrapping energies (root mean square), which misses our bar of 0.6, though an absorption also has the attraction that these leave out. The error in a change was 1.2 eV, against 2.1 for predicting none. HSE06's thermodynamic levels in two silicate glasses failed against redox potentials in melts: under 80% of pairs were in order, and changes were worse than predicting none. A melt compensates each charge and these cells don't, and the errors follow the defect's charge, by about 1 eV for each unit.", "definitions": "A level is the Fermi level at which two relaxed charges are equal in energy, whatever barrier lies between them. A vertical level keeps the atoms of its first charge, and has no attraction between electron and hole. Each method's edges are its own highest filled and lowest empty levels of the same cell with nothing added. They can be tail states, and they and the film's own traps can lie on the miscoordinated atoms that a fast quench leaves. U is the level at which a charge gains an electron less that at which it loses one. It is given only at sites where every carrier is on or beside the defect, and the spin on the B changes in both steps with no bond between anions made or broken, so its mean needn't be the difference of the mean levels. A carrier counts as spread if under about half of it lies in a sphere of 15 atoms' volume. So small a cell can't hold a shallow, hydrogen-like state. A state with no unpaired electron is spin-restricted. Each method has its own state of each charge, which is the lowest that it found, except that one with a spread carrier has to be 0.7 eV lower to count, and one with a carrier trapped elsewhere 0.5 eV. Charges that weren't tried can be lower, as the film itself can trap further carriers. A bond is any contact within 0.45 Å of the covalent radii's sum that no third atom bridges at over 80°. Formation energies have the Fermi level at the method's own valence edge, and exchange atoms with α-rhombohedral B. They leave out what the glass itself gained, where undoing the defect shows a gain. If the B held all the change, its formal valence would be the charge. An atom's spin or share is that in its Voronoi cell.", "charges_tried": ["+3", "+2", "+1"], "site": "2 of 6", "place_angstrom": [5.26, 3.21, 4.63], "the_host_cells_atoms_by_number_of_bonds_in_r2scan": {"Al": {"4": 19, "5": 10, "6": 1}, "Mg": {"4": 4, "5": 9, "6": 2}, "O": {"3": 37, "4": 21, "5": 2}}, "structure_before_relaxing_made_from_the_r2scan_host": {"lattice_angstrom": [[10.56, -0.087, -0.079], [-0.087, 10.398, -0.064], [-0.079, -0.064, 10.537]], "positions_angstrom": {"Al1": [5.94, 4.64, 3.95], "Al2": [5.95, 8.76, 10.22], "Al3": [5.32, 10.09, 2.38], "Al4": [1.57, 4.06, 5.1], "Al5": [8.89, 0.0, 6.68], "Al6": [9.71, 3.0, 6.85], "Al7": [7.87, 10.24, 4.1], "Al8": [3.29, 1.62, 6.0], "Al9": [7.21, 6.09, 9.44], "Al10": [3.18, 3.06, 10.16], "Al11": [3.85, 9.22, 8.39], "Al12": [7.29, 5.31, 6.71], "Al13": [7.19, 7.39, 4.43], "Al14": [5.62, 9.8, 5.71], "Al15": [7.66, 0.69, 9.35], "Al16": [1.58, 4.3, 8.34], "Al17": [3.23, 5.03, 2.87], "Al18": [1.91, 7.24, 1.39], "Al19": [8.94, 4.17, 0.92], "Al20": [9.5, 0.74, 1.58], "Al21": [7.02, 2.3, 2.41], "Al22": [2.99, 9.63, 4.07], "Al23": [2.11, 7.1, 7.51], "Al24": [0.29, 9.25, 0.01], "Al25": [0.28, 5.65, 2.69], "Al26": [8.62, 8.23, 8.34], "Al27": [1.85, 6.88, 4.58], "Al28": [1.07, 2.92, 1.7], "Al29": [1.96, 0.83, 8.61], "Al30": [5.17, 1.2, 8.77], "Mg31": [10.23, 6.02, 9.62], "Mg32": [6.69, 2.31, 6.57], "Mg33": [3.83, 2.1, 2.9], "Mg34": [4.25, 4.38, 7.03], "Mg35": [10.3, 2.08, 9.4], "Mg36": [4.41, 6.1, 9.24], "Mg37": [8.94, 4.28, 4.41], "Mg38": [4.57, 6.79, 5.51], "Mg39": [6.35, 3.65, 9.91], "Mg40": [0.56, 1.37, 4.51], "Mg41": [9.75, 6.82, 6.17], "Mg42": [5.39, 6.77, 1.65], "Mg43": [0.98, 9.42, 6.35], "Mg44": [2.75, 0.15, 0.73], "Mg45": [10.33, 8.89, 3.32], "O46": [0.87, 0.31, 9.89], "O47": [1.13, 6.06, 8.43], "O48": [6.85, 2.01, 8.51], "O49": [5.71, 8.7, 1.39], "O50": [0.41, 5.51, 4.59], "O51": [5.92, 5.77, 0.06], "O52": [4.77, 2.57, 9.85], "O53": [8.52, 5.19, 10.15], "O54": [1.61, 4.31, 2.65], "O55": [6.11, 6.34, 3.42], "O56": [0.61, 6.15, 0.96], "O57": [1.29, 9.89, 4.38], "O58": [5.68, 4.97, 5.69], "O59": [5.03, 10.1, 7.43], "O60": [9.62, 1.39, 7.53], "O61": [6.12, 9.73, 3.87], "O62": [10.45, 3.32, 0.46], "O63": [2.68, 2.33, 1.16], "O64": [8.12, 0.9, 2.69], "O65": [4.63, 2.36, 6.94], "O66": [4.52, 8.06, 9.48], "O67": [2.53, 2.45, 4.56], "O68": [10.39, 3.8, 8.21], "O69": [9.96, 8.0, 9.45], "O70": [9.0, 1.08, -0.07], "O71": [9.61, 8.75, 6.77], "O72": [0.25, 1.66, 2.55], "O73": [1.13, 7.42, 6.07], "O74": [-0.03, 3.13, 5.34], "O75": [9.53, 0.26, 4.97], "O76": [7.96, 9.85, 8.13], "O77": [8.36, 6.48, 7.75], "O78": [3.07, 4.66, 9.46], "O79": [8.13, 3.71, 6.42], "O80": [8.14, 6.05, 5.21], "O81": [3.52, 0.34, 9.36], "O82": [7.22, 0.48, 5.85], "O83": [3.3, 7.98, 4.54], "O84": [6.11, 8.03, 5.73], "O85": [5.53, 1.43, 2.25], "O86": [2.94, 5.44, 4.57], "O87": [2.28, 4.03, 6.73], "O88": [1.94, 0.85, 6.87], "O89": [2.26, 8.82, 7.86], "O90": [4.11, 0.25, 5.17], "O91": [1.86, 2.53, 9.07], "O92": [3.5, 10.23, 2.47], "O93": [10.05, 9.51, 1.48], "O94": [7.49, 3.19, 0.99], "O95": [1.05, 7.36, 3.04], "O96": [9.29, 4.79, 2.52], "O97": [6.24, 5.06, 8.22], "O98": [1.91, 8.72, 0.55], "O99": [3.41, 6.4, 1.8], "O100": [7.15, 3.38, 3.81], "O101": [6.13, 0.09, 10.0], "O102": [7.28, 7.84, 9.6], "O103": [3.73, 6.42, 7.29], "O104": [4.6, 3.99, 2.98], "O105": [8.44, 8.5, 3.86], "B106": [5.26, 3.21, 4.63]}}, "gap_in_hse06_ev": 5.35, "gap_in_r2scan_ev": 4.29, "levels": [{"charges": "+3/+2", "above_valence_edge_in_hse06_ev": 5.12, "below_conduction_edge_in_hse06_ev": 0.23, "above_valence_edge_in_r2scan_ev": 4.21}, {"charges": "+2/+1", "above_valence_edge_in_hse06_ev": 3.24, "below_conduction_edge_in_hse06_ev": 2.11, "above_valence_edge_in_r2scan_ev": 2.62}, {"charges": "+3/+1", "above_valence_edge_in_hse06_ev": 4.18, "below_conduction_edge_in_hse06_ev": 1.17, "above_valence_edge_in_r2scan_ev": 3.42}], "vertical_levels": [{"from_charge": "+2", "to_charge": "+3", "above_valence_edge_in_hse06_ev": 1.17, "below_conduction_edge_in_hse06_ev": 4.18}, {"from_charge": "+1", "to_charge": "+2", "above_valence_edge_in_hse06_ev": -0.19, "below_conduction_edge_in_hse06_ev": 5.54, "notes_on_hse06": ["Here it lies within the valence band."]}], "u_by_charge_in_hse06_ev": {"+2": -1.87}, "states_in_hse06": [{"charge": "+3", "unpaired_electrons": 0, "lowest_of_the_charges_tried_at_fermi_levels": "below 4.18 eV", "formation_energy_in_r2scan_ev": -6.25, "correction_included_in_hse06_ev": 1.97, "bonds_of_the_added_B": "O at 1.35, O at 1.38, O at 1.39 Å", "unpaired_electrons_tried_in_either_method": [0], "starts": {"HSE06": 1, "r²SCAN": 15}, "largest_force_ev_per_angstrom": 0.01, "relaxed_positions_of_atoms_that_moved_over_0.15_angstrom": {"Al1": [5.59, 4.67, 3.87], "Al3": [5.55, 9.98, 2.48], "Al4": [1.48, 3.94, 4.53], "Al5": [8.99, 0.12, 6.9], "Al6": [9.99, 3.15, 6.84], "Al7": [8.11, 10.16, 4.28], "Al8": [3.44, 1.43, 5.91], "Al9": [7.0, 5.96, 9.53], "Al10": [3.17, 2.43, 10.12], "Al11": [3.94, 8.8, 8.08], "Al12": [7.82, 5.4, 6.89], "Al14": [5.74, 9.76, 5.79], "Al15": [7.65, 0.83, 9.42], "Al16": [1.87, 4.33, 8.63], "Al17": [3.1, 4.7, 1.57], "Al18": [1.73, 7.25, 1.35], "Al21": [7.03, 2.27, 2.72], "Al22": [3.08, 9.35, 3.99], "Al23": [1.93, 7.34, 7.62], "Al27": [1.72, 6.72, 4.65], "Al29": [1.96, 0.59, 8.51], "Al30": [5.22, 1.1, 8.65], "Mg31": [10.18, 5.94, 9.47], "Mg32": [6.96, 2.28, 6.4], "Mg33": [3.72, 1.75, 2.86], "Mg34": [5.17, 3.73, 8.0], "Mg36": [3.71, 6.29, 9.83], "Mg37": [8.78, 4.43, 4.39], "Mg38": [4.64, 6.95, 5.62], "Mg39": [5.65, 3.79, 11.12], "Mg40": [0.69, 1.29, 4.54], "Mg41": [9.56, 7.26, 5.89], "Mg42": [5.3, 6.85, 1.75], "Mg43": [0.89, 9.54, 6.21], "Mg44": [3.5, -0.67, 0.47], "Mg45": [10.47, 8.85, 3.18], "O46": [0.71, 0.33, 9.71], "O47": [1.8, 6.16, 8.89], "O48": [6.84, 1.93, 8.32], "O49": [5.91, 8.68, 1.35], "O50": [0.33, 5.46, 4.42], "O51": [5.65, 5.77, 0.05], "O52": [4.85, 2.73, 9.68], "O55": [5.99, 6.39, 3.54], "O57": [1.41, 9.81, 4.26], "O58": [4.84, 4.86, 5.55], "O60": [9.64, 1.62, 7.6], "O61": [6.42, 9.41, 3.9], "O64": [8.18, 0.92, 2.94], "O65": [4.78, 2.1, 6.87], "O66": [4.34, 8.3, 9.73], "O67": [2.7, 2.39, 4.51], "O68": [10.73, 4.19, 8.04], "O70": [8.9, 1.27, 0.08], "O71": [9.7, 8.91, 6.93], "O74": [0.21, 3.06, 5.34], "O75": [9.72, 0.26, 5.17], "O76": [8.11, 9.92, 8.36], "O77": [8.88, 6.53, 7.69], "O78": [2.93, 4.33, 10.34], "O79": [8.38, 3.78, 6.36], "O80": [8.0, 6.1, 5.24], "O81": [3.51, 0.63, 9.48], "O82": [7.34, 0.39, 5.88], "O83": [3.25, 7.66, 4.42], "O84": [6.19, 8.03, 5.88], "O85": [5.58, 1.34, 2.49], "O86": [2.55, 5.14, 5.3], "O87": [3.34, 4.39, 7.41], "O89": [2.15, 9.09, 8.0], "O90": [4.22, -0.01, 5.11], "O92": [3.73, 9.92, 2.43], "O94": [7.38, 3.21, 1.3], "O97": [6.48, 5.18, 8.0], "O99": [3.32, 6.47, 1.4], "O100": [6.84, 3.43, 4.07], "O102": [7.17, 7.71, 9.39], "O103": [3.7, 7.23, 7.3], "O104": [4.6, 4.2, 2.41], "O105": [8.72, 8.38, 4.14], "B106": [3.58, 4.74, 6.13]}}, {"charge": "+2", "unpaired_electrons": 1, "carriers": "on or beside the defect", "formation_energy_in_r2scan_ev": -2.04, "correction_included_in_hse06_ev": 0.97, "bonds_of_the_added_B": "O at 1.44, O at 1.45, O at 1.46, Mg at 2.32 Å", "atoms_with_most_spin": [{"atom": "B106", "spin": 0.5}], "other_minima": [{"uncorrected_energy_over_this_in_hse06_ev": -0.47, "unpaired_electrons": 1, "carriers": "some trapped elsewhere in the film"}], "unpaired_electrons_tried_in_either_method": [1], "starts": {"HSE06": 3, "r²SCAN": 27}, "largest_force_ev_per_angstrom": 0.024, "relaxed_positions_of_atoms_that_moved_over_0.15_angstrom": {"Al1": [5.64, 4.67, 4.05], "Al3": [5.46, 10.03, 2.44], "Al4": [1.36, 4.04, 4.75], "Al6": [9.81, 2.95, 6.74], "Al7": [7.99, 10.17, 4.16], "Al9": [6.9, 6.06, 9.55], "Al10": [3.2, 3.15, 10.0], "Al11": [3.78, 9.12, 8.29], "Al12": [7.76, 5.3, 6.97], "Al16": [1.66, 4.42, 8.16], "Al17": [3.02, 4.71, 2.41], "Al18": [1.65, 7.13, 1.35], "Al21": [6.99, 2.33, 2.6], "Al23": [1.86, 7.45, 7.64], "Al25": [0.04, 5.73, 2.8], "Al28": [0.95, 3.04, 1.58], "Mg31": [10.07, 6.02, 9.5], "Mg34": [4.69, 4.06, 7.68], "Mg36": [3.87, 6.42, 9.61], "Mg37": [8.71, 4.3, 4.46], "Mg38": [4.49, 7.11, 5.92], "Mg39": [6.57, 3.4, 9.95], "Mg40": [0.62, 1.35, 4.36], "Mg41": [9.7, 7.01, 5.88], "Mg42": [5.26, 6.78, 1.76], "Mg43": [0.86, 9.63, 6.21], "Mg44": [3.33, -0.61, 0.49], "O47": [1.3, 6.16, 8.62], "O49": [5.9, 8.65, 1.43], "O50": [0.22, 5.63, 4.68], "O51": [5.59, 5.92, 0.04], "O52": [4.81, 2.67, 9.64], "O53": [8.24, 5.11, 10.14], "O54": [1.26, 4.3, 2.81], "O56": [0.3, 6.1, 1.02], "O57": [1.37, 9.9, 4.25], "O58": [4.73, 4.9, 5.68], "O61": [6.27, 9.57, 3.91], "O62": [10.32, 3.43, 0.37], "O63": [2.72, 3.17, 1.17], "O64": [8.17, 0.97, 2.83], "O66": [4.26, 8.4, 9.88], "O68": [10.51, 3.92, 7.98], "O73": [1.12, 7.58, 6.05], "O74": [-0.08, 3.08, 5.18], "O75": [9.66, 0.2, 5.02], "O77": [8.81, 6.45, 7.75], "O78": [3.29, 4.64, 9.0], "O80": [7.92, 6.01, 5.33], "O86": [2.75, 5.3, 4.31], "O87": [2.36, 4.31, 6.4], "O88": [1.95, 0.99, 6.79], "O89": [1.97, 9.19, 7.99], "O92": [3.64, 10.05, 2.37], "O94": [7.44, 3.2, 1.17], "O96": [9.07, 4.83, 2.61], "O97": [6.4, 5.06, 8.1], "O98": [1.76, 8.61, 0.53], "O99": [3.18, 6.23, 1.51], "O100": [6.89, 3.4, 4.05], "O102": [7.1, 7.77, 9.36], "O103": [3.66, 7.37, 7.67], "O105": [8.55, 8.36, 4.04], "B106": [3.31, 5.12, 5.65]}}, {"charge": "+1", "unpaired_electrons": 0, "carriers": "on or beside the defect", "lowest_of_the_charges_tried_at_fermi_levels": "above 4.18 eV", "formation_energy_in_r2scan_ev": 0.58, "correction_included_in_hse06_ev": 0.27, "bonds_of_the_added_B": "O at 1.35, O at 1.41, Al at 2.04 Å", "other_minima": [{"uncorrected_energy_over_this_in_hse06_ev": 0.35, "unpaired_electrons": 0}], "unpaired_electrons_tried_in_either_method": [0, 2], "starts": {"HSE06": 2, "r²SCAN": 42}, "largest_force_ev_per_angstrom": 0.033, "relaxed_positions_of_atoms_that_moved_over_0.15_angstrom": {"Al1": [6.58, 5.57, 4.27], "Al3": [5.22, 10.0, 2.22], "Al7": [7.91, 10.6, 4.07], "Al9": [7.17, 6.09, 9.69], "Al12": [7.38, 5.43, 6.82], "Al13": [6.85, 8.27, 4.2], "Al14": [5.53, 10.13, 5.86], "Al15": [7.81, 0.74, 9.13], "Al21": [6.89, 2.03, 2.01], "Al30": [5.23, 1.11, 9.03], "Mg32": [6.6, 2.47, 6.55], "Mg33": [3.79, 1.9, 2.86], "Mg34": [4.07, 4.58, 6.44], "Mg37": [9.2, 4.34, 4.51], "Mg38": [4.62, 7.14, 5.75], "Mg39": [6.34, 3.62, 9.76], "Mg41": [9.55, 7.17, 5.87], "O49": [5.59, 8.65, 1.23], "O55": [6.05, 6.97, 3.42], "O58": [5.79, 5.52, 5.87], "O59": [4.89, 10.36, 7.51], "O60": [9.36, 1.45, 7.68], "O61": [6.21, 9.85, 3.66], "O64": [8.16, 0.91, 2.51], "O65": [4.66, 2.7, 6.42], "O66": [4.69, 8.03, 9.25], "O71": [9.7, 8.96, 6.73], "O75": [9.45, 0.62, 5.03], "O76": [7.83, 9.79, 7.98], "O77": [8.49, 6.65, 7.48], "O78": [3.01, 4.68, 9.61], "O80": [8.14, 5.98, 4.99], "O81": [3.54, 0.28, 9.51], "O82": [7.14, 0.66, 5.78], "O84": [6.03, 8.44, 5.76], "O85": [5.37, 1.24, 1.79], "O97": [6.47, 5.11, 8.36], "O100": [6.58, 2.75, 3.61], "O101": [6.33, 0.06, 9.99], "O104": [4.55, 3.75, 2.87], "O105": [8.51, 8.77, 4.03], "B106": [5.83, 3.86, 3.43]}}]}